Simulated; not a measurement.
{"formula": "La2O3", "space_group": "Ia-3", "property": "relaxed structure and ground state", "method": {"name": "PBE+D3", "program": "dft", "in_general": "The crystal is relaxed with density functional theory in a plane-wave PAW code, using PBE+D3, with spin. That is PBE, a GGA functional, with the D3(BJ) correction for dispersion forces. DFT starts from a learned potential's guess (PET-MAD or PET-OMat) where that lies near the starting structure, and from the starting structure too where the guess goes far. A few collinear magnetic orders are tried wherever a moment survives, and the relaxation keeps the starting symmetry unless such an order lowers it. All this is at 0 K, for perfectly ordered crystals, without zero-point energy, spin–orbit coupling or a Hubbard U."}, "structure": {"cell": {"a": 11.34}, "sites": [["La", "8a", 0, 0, 0], ["La", "24d", 0.2785, 0, 0.25], ["O", "48e", 0.1018, 0.1396, 0.6284]], "relaxed_in": "PBE+D3", "starting_structure": "a calculated one from the Materials Project", "before_relaxation": {"space_group": "Ia-3", "cell": {"a": 11.36}, "sites": [["La", "8a", 0, 0, 0], ["La", "24d", 0.2785, 0, 0.25], ["O", "48e", 0.1021, 0.1395, 0.6283]]}}, "values": {"volume_Å3_per_atom": 18.23, "density_g_per_cm3": 5.94, "formation_energy_eV_per_atom": -3.473, "band_gap_eV": 3.53, "least_direct_gap_eV": 3.7, "magnetic_order": "none"}, "measured": ["Measured at an unlisted temperature: a = 11.420 Å (Bommer, Zeitschrift für anorganische und allgemeine Chemie 241, 273, 1939; COD 1537842). Cells that old were often given in kX units, and so may be 0.2% too short. The relaxed volume is 2.1% smaller. Only the cell is compared, since that entry's coordinates are uncertain."], "notes_on_the_results": {"notes": ["Relaxed La₂O₃: space group Ia-3, 40 atoms in the primitive cell, 18.23 Å³ per atom, 5.94 g/cm³", "Neighbours: La1 has 6 O at 2.44 Å [LaO₆ octahedron, angles 78 to 102°]. La2 has 6 O (4 at 2.41 and 2 at 2.50 Å). O has 4 La (2 at 2.41, 1 at 2.44 and 1 at 2.50 Å). The shortest La–La distance is 3.79 Å.", "Formation energy: −3.473 eV per atom, from double hcp La (space group P6_3/mmc) and O₂ molecules.", "Magnetism: no moments survive from a start with parallel spins.", "Band gap (PBE+D3): 3.53 eV, indirect, from H to Γ. The least direct gap is 3.70 eV, at Γ."]}, "run_times": {"this_calculation": ["The learned potential PET-MAD, first guess at the structure, which DFT may not use (40 atoms): 15 s on 4 vCPUs (AMD EPYC).", "PBE+D3 single point, 2 runs (40 atoms): 46 s (4×4×4 k-mesh) and 58 s (3×3×3 k-mesh, spin-polarised) on 4 vCPUs (Intel Xeon).", "PBE+D3 relaxation (40 atoms, 3×3×3 k-mesh, 4 steps): 10 s on 16 vCPUs (AMD EPYC).", "PBE+D3 single point with band energies, 3 runs (40 atoms, 3×3×3 k-mesh): from 21 s (bands at 14 k-points) to 60 s (bands at 19 k-points) on 16 vCPUs, summing to 1.7 min.", "s-dftd3, D3 dispersion energies at several volumes (40 atoms): 1 s on 4 vCPUs (AMD EPYC).", "Together these used 38 vCPU-minutes."]}}